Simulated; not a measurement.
{"formula": "HoPt2Si", "space_group": "Pnma", "property": "optical response and colour of a metal", "method": {"name": "r²SCAN", "program": "our DFT code", "known_error": "In our tests on 21 metals, its reflectance near 633 nm missed the measured one by 4 percentage points in the median, but by 19 to 28 in copper, TiN and AuAl₂, and in an earlier test by 38 in VN."}, "notes": ["The spectrum is that of independent particles, without local fields or spin–orbit coupling. The free electrons' damping isn't calculated, but taken as 0.1 eV. The transitions between bands are smeared by 0.1 eV, and their lifetimes, which would smooth peaks and dips, are left out.", "A reflectance is a flat surface's at normal incidence, and the colour is that of its mirror reflection in daylight. They and ε are means over polarisations. The film is free-standing and has that mean ε, and the sunlight is AM1.5G. The sphere is far smaller than the wavelength, and a value for a range is a mean over photon energy.", "The 4f electrons of Ho are held in the core, so every transition from or to them is missing.", "The lowest plasmon is taken as the first energy at which ε₁ rises through zero with an ε₂ under 2, or under 5 if that zero is sharp. The strongest peak of energy loss can lie far higher. Over 8 eV ε₁ often grazes zero, so the plasmon can be many eV wide, and another zero could have counted. Its energy hasn't been tested against measurement.", "The remaining notes are on the crystal's structure and ground state.", "Ho is calculated as trivalent, with its 4f electrons held in the core, so their moment and levels are left out. Its PAW file is pslibrary's, regenerated with an added f projector that was set by agreement with VASP.", "The ground state's values with spin–orbit coupling are our DFT code's without it, plus the changes that VASP finds in r²SCAN, since our DFT code can't add it with our PAW files that hold 4f electrons in the core."], "values": {"unscreened_plasma_energy_of_free_electrons_eV": 2.92, "least_unscreened_plasma_energy_over_polarisations_eV": 2.37, "polarisation_of_plasmon_and_onset": "along b", "lowest_plasmon_eV": 18.45, "interband_onset_eV": null, "reflectance_percent": {"450 nm": 48, "550 nm": 50, "633 nm": 51, "650 nm": 50}, "permittivity_at_633_nm": {"ε1": 6.8, "ε2": 21}, "interband_ε2": {"0.5 eV": 36, "0.75 eV": 28, "1 eV": 21, "1.25 eV": 22, "1.5 eV": 20, "2 eV": 21, "3 eV": 13, "5 eV": 8.0}, "colour_CIELAB": {"L*": 76, "a*": -1, "b*": 2, "C*": 3}, "sunlight_absorbed_by_an_opaque_piece_percent": 49, "daylight_through_a_10_nm_film_percent": 23, "width_of_hyperbolic_range_eV": 0.0, "absorption_of_a_small_sphere_in_water_um2_per_um3": {"400 to 700 nm": 14, "700 to 1350 nm": 5.2}, "mean_interband_ε2_from_800_to_2500_nm": 24}, "structure": {"cell": {"a": 7.257, "b": 6.917, "c": 5.489}, "sites": [["Ho", "4c", 0.0262, 0.25, 0.1376], ["Pt", "8d", 0.1815, 0.0507, 0.5908], ["Si", "4c", 0.3792, 0.25, 0.8632]], "relaxed_in": "r²SCAN", "starting_structure": "a calculated one from the Materials Project"}, "ground_state": {"method": "r²SCAN", "program": "our DFT code", "energy_above_hull_meV_per_atom": 0, "magnetic_order_without_4f_moments": "none"}, "notes_on_the_results": {"notes": ["The free electrons' plasma energy is 2.92 eV (2.4 along a, 3.2 along b and 3.1 along c). The plasmon is given for light polarised along b, where the crystal conducts best. That polarisation's ε₁ first rises through zero at 0.73 eV, but with an ε₂ of 31 that is too damped to count as a plasmon. The lowest zero that is sharp, or has little loss, is the plasmon at 18.45 eV.", "For light polarised along b, the ε₂ of the transitions between bands is already over 1 at 0.3 eV, the lowest energy that is looked at, so no onset is given. A clear window, in which it stays under 1 just above the plasmon, is looked for only where the plasmon lies under 5 eV.", "At 633 nm, depending on the polarisation, it reflects 49% along a, 47% along b and 56% along c, a contrast of 9 points.", "The absorption of a small sphere of it in water has no strong, clear peak between 0.5 and 5 eV, but rises to 47 μm² per μm³ by 5 eV. The sphere's plasmon needs ε₁ near −3.5 and a small ε₂.", "From 2.21 eV to 3.93 eV, ε₁ is negative for one polarisation and positive for another, and that is the widest of several such stretches. But to count as hyperbolic it has to be larger in size than ε₂ in both, and no such range is 0.05 eV wide. Within that stretch it comes nearest at 2.48 eV, where ε is 2.2 + 19i along a, 5.9 + 17i along b and −2.9 + 16i along c."]}, "run_times": {"this_property": ["Our DFT code, r²SCAN single point with independent-particle optics (16 atoms, 240 k-points, 142 empty bands): 53 min on 16 vCPUs (AMD EPYC)."]}}